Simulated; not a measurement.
{"material": "amorphous Zr₄₃Ti₃₈Nb₁₉ oxide", "nominal_atomic_percent": {"Nb": 6.14, "O": 67.69, "Ti": 12.28, "Zr": 13.89}, "how_its_cells_were_made": "The learned potential PET-MAD-S 1.6 cooled 6 melts of about 99 atoms (starting temperature 3400 to 3900 K) at 76 to 86 K/ps, with its pressure corrected to DFT's, to 45% of their starting temperature, and then to 300 K in a few ps. VASP, in r²SCAN+rVV10 without spin, then relaxed each glass's atoms and volume at 0 K. Springs kept the hot anions from pairing. So fast a quench leaves more disorder than a real glass has, and the composition may really crystallise or unmix.", "cell": "Number 1 of 6. One cell's values scatter about the glass's.", "atoms_in_the_cell": {"Nb": 6, "O": 67, "Ti": 12, "Zr": 14}, "structure": {"method": "A learned potential's quench, last relaxed in r²SCAN+rVV10 by our DFT code.", "cubic_cell_side_angstrom": 10.638, "positions_angstrom": {"Nb": [[2.12, 0.19, 2.92], [0.8, 3.31, 3.19], [2.97, 5.65, 6.01], [4.05, 10.36, 8.69], [6.9, 7.8, 7.84], [2.43, 4.41, 10.62]], "O": [[8.99, 0.62, 5.06], [1.97, 7.2, 4.99], [1.4, 4.73, 1.87], [2.44, 2.41, 2.92], [10.11, 6.8, 6.04], [0.49, 7.92, 8.41], [7.56, 6.69, 6.42], [10.26, 0.87, 7.64], [5.94, 4.03, 4.49], [0.6, 9.45, 6.04], [7.99, 8.88, 4.59], [6.08, 8.95, 6.51], [2.0, 6.23, 10.04], [6.88, 1.83, 6.1], [9.1, 10.18, 2.32], [0.24, 1.23, 3.21], [0.04, 5.08, 3.94], [1.83, 2.02, 6.92], [8.26, 1.96, 0.75], [0.23, 2.93, 5.07], [7.5, 10.26, 10.35], [5.99, 10.44, 4.54], [2.98, 8.83, 9.78], [5.52, 5.32, 2.49], [8.0, 5.88, 4.01], [2.89, 7.18, 7.37], [4.7, 6.61, 5.41], [3.7, 4.02, 1.2], [5.7, 8.11, 3.44], [3.16, 6.94, 2.38], [1.34, 4.99, 6.84], [0.69, 3.51, 10.25], [5.75, 2.75, 10.1], [8.48, 9.14, 7.53], [1.0, 9.5, 2.1], [9.72, 5.66, 9.8], [10.11, 7.69, 3.48], [2.23, 0.35, 8.98], [9.14, 3.01, 8.85], [2.64, 0.52, 1.14], [5.4, 2.36, 2.31], [10.1, 3.06, 1.88], [4.07, 5.01, 9.51], [7.82, 8.13, 1.66], [4.28, 2.17, 4.8], [4.16, 4.41, 6.77], [3.75, 10.11, 6.59], [5.85, 9.81, 1.52], [2.85, 2.93, 9.37], [4.42, 1.56, 7.81], [8.4, 4.03, 6.38], [10.14, 8.88, 10.53], [5.37, 8.78, 8.92], [5.2, 7.33, 0.39], [8.04, 2.93, 3.44], [7.67, 7.67, 9.57], [8.0, 4.79, 1.3], [3.41, 9.65, 3.58], [7.69, 0.86, 8.09], [7.23, 0.78, 2.7], [6.34, 3.83, 7.85], [2.1, 0.69, 4.86], [0.04, 0.7, 10.17], [0.36, 7.11, 1.27], [2.68, 4.77, 4.27], [4.84, 0.41, 10.12], [5.6, 6.42, 7.97]], "Ti": [[0.99, 7.86, 6.63], [3.36, 1.34, 6.14], [4.69, 3.29, 8.82], [7.78, 2.73, 7.59], [4.89, 7.0, 2.17], [9.75, 8.56, 1.82], [8.8, 7.31, 4.8], [7.05, 9.55, 2.96], [6.69, 8.63, 0.18], [0.2, 6.99, 9.98], [7.3, 4.63, 2.91], [9.03, 1.5, 2.45]], "Zr": [[4.57, 8.77, 5.06], [9.11, 10.38, 9.09], [6.3, 1.89, 4.2], [7.55, 10.47, 6.18], [4.12, 3.72, 3.14], [9.3, 3.83, 0.06], [6.28, 1.22, 0.76], [0.23, 0.85, 5.68], [1.49, 9.93, 0.04], [6.15, 5.15, 6.22], [3.93, 7.04, 9.19], [10.24, 4.69, 5.88], [1.27, 6.51, 3.04], [0.97, 2.0, 8.82]]}}, "density": {"method": "The volume that VASP's r²SCAN+rVV10 gave after the learned potential's quench.", "known_error": "It was 4% from the measured density (root mean square) in 45 oxide glasses and dense films.", "g_per_cm3": 4.8}, "thermal_conductivity": {"method": "Calculated by the harmonic theory of Allen and Feldman, in r²SCAN+rVV10 without spin, by our plane-wave PAW DFT code. That relaxed the cell's atoms again at its volume, to 0.003 eV/Å, and found its force constants by perturbation theory, at 500 eV and Γ. They were interpolated to 4×4×4 wavevectors, with the long-ranged forces of the Born charges. A mode's diffusivity sums its couplings to the others by the heat flux, and we gave that sum's delta function a Gaussian's standard deviation of 1.2 meV, which is four spacings of the lower half of the modes. The modes have Bose–Einstein statistics, and the structure is frozen at every temperature. Anharmonicity, the long free paths of sound waves, any electrons' heat and a film's interfaces are left out.", "known_error": "It usually reads low, and it failed its check on films. For about 55 bulk oxide glasses at room temperature, it gave a median 0.8 of the measured value, and 0.65 to 1.1 for eight in ten. About a quarter of those were measured as diffusivities, which we multiplied by our own heat capacities. For 19 oxide and nitride films the median was 0.8 too, but that range was 0.5 to 1.6, and it predicted the changes between one laboratory's films no better than assuming none. In–Zn and In–Ga–Zn oxides read 0.45 to 0.75, and no oxide of Hf or Zr could be checked. Other temperatures are nearly unchecked, and the cold values can be much lower still, as Si₃N₄'s was at 100 K.", "at_300_k_w_per_m_k": 1.1, "along_x_y_and_z_at_300_k_w_per_m_k": [1.07, 1.11, 1.12], "by_temperature_w_per_m_k": {"100 K": 0.504, "150 K": 0.731, "200 K": 0.896, "250 K": 1.01, "300 K": 1.1, "400 K": 1.2, "500 K": 1.26, "600 K": 1.3}}, "dielectric_response": {"method": "Perturbation theory in r²SCAN+rVV10 by our DFT code, on a shifted 2×2×2 mesh, with the ions' part from the harmonic modes at Γ. One soft mode can dominate that part in a cell.", "known_error": "These weren't themselves checked against measurements. In 356 oxide cells both constants were a median 2% above those of a method in VASP, whose static constant erred by about 25% against measured oxides. That one was 1.6 to 1.8 times too high for five of nine films with much La or Zr, and only 0.4 to 0.6 of the four highest measured constants, those of Nb₂O₅, SrTa₂O₆, LaLuO₃ and a bismuth borate.", "electronic_dielectric_constant": 5.09, "static_dielectric_constant": 27.7, "mean_born_charges_e": {"Nb": 5.95, "O": -2.61, "Ti": 5.12, "Zr": 5.54}}, "run_times": ["r²SCAN+rVV10 relaxation, perturbation theory with a field and Allen–Feldman sums in our DFT code (99 atoms): 512 s on 16 vCPUs (AMD EPYC)."]}